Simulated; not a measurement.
{"formula": "Sc2S3", "space_group": "C2/m", "property": "point defect", "of": {"defect": "N on S's site", "site": ["S", "4i", 0.2622, 0, 0.7556]}, "method": {"name": "HSE06 supercell at one k-point, with the atoms held where r²SCAN left them after a search in PBEsol, and corrected for its size", "program": "VASP 6.6.1, with our DFT code for the band gap and the permittivities, and pydefect 0.10.1 for the correction"}, "notes": ["Charges from +1 to −1 were calculated, in a supercell of 50 atoms whose images lie 10.4 Å apart. There, at one mean-value k-point, away from Γ, VASP relaxed eleven defect structures with PBEsol, and then, with r²SCAN, the best at each charge that the defect held. A relaxation stops, often at its first step in the second functional, once it is predicted to gain under 4 meV more in the first or 8 meV in the second, and that gain is counted. One that runs out of steps may have up to 50 meV left. The size correction (after Kumagai and Oba) uses a static permittivity of 20 to 22 by axis. Of two sites it is on the one that is lowest at a charge of −1, by 0.00 eV in PBEsol. Its other charges were started only there, and on another site its levels may differ.", "Only the nearest neighbours are listed, so longer bonds may be left out.", "The remaining notes are on the crystal's structure and ground state.", "The gap in r²SCAN is typically 20 to 30% too narrow, by our tests."], "caution": "Some of these results are doubtful; see the notes after them.", "values": {"host_band_gap_eV": 1.92, "stable_charges": [1, -1], "transition_levels": [{"charges": "+1/-1", "above_valence_band_eV": 0.48, "below_conduction_band_eV": 1.44}]}, "structure": {"cell": {"a": 6.404, "b": 11.076, "c": 6.37, "beta": 109.55}, "sites": [["Sc", "2a", 0, 0, 0], ["Sc", "2d", 0, 0.5, 0.5], ["Sc", "4g", 0, 0.3328, 0], ["S", "4i", 0.2622, 0, 0.7556], ["S", "8j", 0.2487, 0.338, 0.7595]], "relaxed_in": "r²SCAN", "starting_structure": "a calculated one from the Materials Project"}, "ground_state": {"method": "r²SCAN", "program": "our DFT code", "energy_above_hull_meV_per_atom": 0, "magnetic_order": "none"}, "notes_on_the_results": {"notes": ["VASP then ran HSE06 on three of the defect's structures and on the perfect cell, with the atoms held. Those are the states that were stable in r²SCAN or might become so, and the hybrid hasn't tested any other charge. The valence-band top is the perfect cell's highest level, moved by r²SCAN's step from its k-point to the true top, and the gap of 1.9 eV is HSE06's by our DFT code.", "As the Fermi level rises through the gap, the defect's charge goes from +1 to −1. (+1/−1) lies 0.48 eV above the valence-band top and 1.44 eV below the conduction-band bottom. It takes more than one electron at once (negative U), and there the charge 0 lies 0.39 eV higher.", "Counting from the valence-band top, the study from r²SCAN's energies, in the same gap, has (+1/−1) at 0.33 eV.", "At a charge of −1, it has 4 Sc at 2.11 to 2.17 Å, where S had 4 Sc at 2.57 to 2.64 Å, and lies 0.5 Å off the site, and one Sc atom has moved 0.7 Å towards the defect's site. At a charge of +1, it has 1 S at 1.80 Å and 3 Sc at 2.13 to 2.29 Å, where S had 4 Sc at 2.57 to 2.64 Å (of which 1 Sc is now 3.48 Å away), and lies 1.3 Å off the site.", "Another form of this crystal is 4 meV per atom lower, so this one may be unstable to a distortion that this supercell can't hold."], "on_the_method": {"known_error": "Only two deep acceptors' levels were checked, which were 0.06 and 0.13 eV deeper than measured."}}, "run_times": {"this_property": ["Our DFT code, r²SCAN single point (10 atoms, 36 k-points): 8 s on 4 vCPUs (AMD EPYC).", "Our DFT code, HSE06 single point with band energies (10 atoms, 80 k-points, bands at 2 k-points): 86 s on 16 vCPUs (AMD EPYC).", "Our DFT code, r²SCAN single point with band energies (10 atoms, 100 k-points, bands at 4 k-points): 8 s on 4 vCPUs (AMD EPYC).", "Our DFT code, r²SCAN DFPT Γ-point phonons, permittivity and Born charges with their ground state (10 atoms, 80 k-points, further k-points of its own for the field's response): 44 s on 16 vCPUs (AMD EPYC).", "pydefect, finite-size charge corrections, 20 runs: 2 to 3 s each on 4 vCPUs (AMD EPYC), summing to 44 s.", "Its runs, timed or not, include those on the perfect crystal, and the semilocal search for the defect's structures."]}}